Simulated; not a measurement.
{"formula": "Cu2BeSnSe4", "space_group": "I-4", "property": "band gap under pressure", "method": {"name": "r²SCAN, from cells of slightly less and more volume with the shape and atoms relaxed, at 0 K", "program": "dft", "known_error": "In our tests of r²SCAN on nine mostly stiff crystals without moments, the gap's dE/d ln V was on average 1.0 eV from the measured one and its dE/dP 7 meV per GPa, though a soft crystal's error per GPa can be many times that."}, "notes": ["The slopes leave out spin–orbit coupling, which can change them.", "The remaining notes are on the crystal's structure and ground state.", "r²SCAN puts Cu's and Ag's filled d levels too high, so such a compound's gap is typically 0.6 to 1.1 eV too narrow, and can close."], "values": {"gap_slope_with_pressure_meV_per_GPa": 45.1, "gap_slope_with_log_volume_eV": -3.06, "least_direct_gap_slope_with_log_volume_eV": -3.06, "hydrostatic_bulk_modulus_GPa": 68.0}, "structure": {"cell": {"a": 5.593, "c": 11.016}, "sites": [["Cu", "2a", 0, 0, 0], ["Cu", "2c", 0, 0.5, 0.25], ["Be", "2b", 0, 0, 0.5], ["Sn", "2d", 0, 0.5, 0.75], ["Se", "8g", 0.224, 0.2507, 0.3871]], "relaxed_in": "r²SCAN", "starting_structure": "a calculated one, made by putting other elements into a structure from the Materials Project or the Crystallography Open Database and relaxing it with the learned potential PET-OMat"}, "ground_state": {"method": "r²SCAN", "program": "dft", "energy_above_hull_meV_per_atom": 18, "band_gap_eV": 0.48, "band_gap_with_spin_orbit_eV": 0.45, "magnetic_order": "none"}, "notes_on_the_results": {"notes": ["With 2% less and more volume (steps of 0.02 in ln V), and the shape and atoms relaxed, the pressure changes by +1.42 and −1.30 GPa, which is a bulk modulus of 68.0 GPa. Each 1% of volume changes a by 0.34% and c by 0.33%.", "The r²SCAN gap changes by +62 meV when squeezed and by −61 meV when stretched, so dE/d ln V is −3.06 eV and dE/dP is 45.1 meV per GPa.", "The gap stays direct, so the least direct gap has nearly the same slope."]}, "run_times": {"this_property": ["r²SCAN relaxation in a fixed cell, 5 runs (8 atoms, 245 k-points): from 5 s (1 step) to 15 s (3 steps) on 16 vCPUs, summing to 44 s.", "r²SCAN single point with band energies, 3 runs (8 atoms, 128 k-points): from 11 s (bands at 24 k-points) to 13 s (bands at 44 k-points) on 4 vCPUs (AMD EPYC), summing to 36 s.", "Together these used 14 vCPU-minutes."]}}